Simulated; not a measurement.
{"formula": "MgB2", "space_group": "P6/mmm", "property": "sound speeds, the Debye temperature, and rough estimates of the thermal conductivity", "method": {"name": "Christoffel's equation for sound, starting from the crystal as relaxed in revPBE", "program": "dft", "run_in": "revPBE", "by_quantity": ["Debye temperature, longitudinal speed of sound, transverse speed of sound: revPBE, from the elastic constants"], "in_general": "The elastic constants, from strained cells in the ground state's own method, give the speeds and the Debye temperature. Cahill's model gives the conductivity of a glass, and Slack's formula a rough one for the crystal, with no scattering calculated and the anharmonicity guessed from Poisson's ratio. In our test on 51 measured crystals, with r²SCAN's elastic constants, Slack's was typically off by a factor of 2.6, either way. The ground state's own program gives the stresses. Our own scripts fit the elastic constants to them, and apply the published formulas."}, "values": {"longitudinal_sound_speed_of_a_polycrystal_in_km/s": 10.68, "shear_sound_speed_of_a_polycrystal_in_km/s": 6.66, "Debye_mean_of_the_sound_speeds_in_km/s": 7.14, "highest_sound_speed_in_any_direction_in_km/s": 12.58, "lowest_sound_speed_in_any_direction_in_km/s": 5.12, "acoustic_impedance_of_a_polycrystal_in_MRayl": 27.7, "Debye_temperature_from_the_elastic_constants_in_K": 994, "least_lattice_thermal_conductivity_at_300_K_by_Cahill's_model_in_W/(m_K)": 1.72, "lattice_thermal_conductivity_at_300_K_by_Slack's_formula_in_W/(m_K)": null}, "structure": {"cell": {"a": 3.092, "c": 3.55}, "sites": [["Mg", "1a", 0, 0, 0], ["B", "2d", "1/3", "2/3", 0.5]], "relaxed_in": "revPBE", "starting_structure": "a measured one from the Crystallography Open Database"}, "notes_on_the_results": {"notes": ["Sound, from the elastic constants by the DFT code's revPBE: in a polycrystal 10.68 km/s lengthwise and 6.66 in shear, from a bulk modulus of 143 GPa, a shear modulus of 115 GPa and a density of 2.59 g/cm³. Its acoustic impedance is 27.7 MRayl.", "The three waves' speeds in km/s are 12.58, 8.27 and 5.12 along a; 9.95, 5.12 and 5.12 along c. Over all directions they range from 5.12 to 12.58.", "Debye temperature: 994 K, from a mean speed of 7.14 km/s, which is over the single crystal's directions and weights the slowest waves most.", "Cahill's model gives 1.72 W/(m K) at 300 K for the conductivity that its lattice would have as a glass, which is roughly the least that it could have.", "In revPBE it is a metal, whose electrons carry and scatter heat, so Slack's estimate is left out."]}, "run_times": {"this_calculation": ["revPBE relaxation in a fixed cell for the elastic constants, 2 runs (3 atoms, 12,096 k-points, 1 step): 2 to 3 s each on 4 vCPUs (Intel Xeon).", "revPBE relaxation in a fixed cell for the elastic constants, 2 runs (3 atoms, 12,096 k-points): 16 s (3 steps) and 49 s (5 steps) on 16 vCPUs (Intel Xeon).", "Together these used 18 vCPU-minutes."]}}